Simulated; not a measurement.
{"formula": "CaTiSi2O7", "space_group": "C2", "property": "spin–orbit splittings at the band edges", "method": {"name": "r²SCAN with spin–orbit coupling", "program": "dft", "known_error": "In our tests on 11 semiconductors with no atom heavier than tellurium, r²SCAN's split-off energies were typically 5% under the measured ones (in Carrier and Wei, arXiv:cond-mat/0403409), while its gaps are usually too narrow, and its spin splittings have had only one test against measurement (Sakano et al., arXiv:1205.3005)."}, "notes": ["The bands, and so the gap, were made self-consistent with spin–orbit coupling, with no atom moved.", "The remaining notes are on the crystal's structure and ground state.", "In a wide-gap oxide of Ti, V, Nb, Ta, Mo or W, the gap in r²SCAN is typically 0 to 15% below the measured edge of absorption, by our tests."], "values": {"r²SCAN_gap_without_the_coupling_eV": 3.52, "r²SCAN_gap_with_the_coupling_eV": 3.52, "valence_top_at": "Γ", "conduction_bottom_at": "Γ", "valence_spin_splitting_meV": 0, "valence_spin_splitting_coefficient_α_eV_Å": "under 0.05", "conduction_spin_splitting_meV": 0, "conduction_spin_splitting_coefficient_α_eV_Å": "under 0.05"}, "structure": {"cell": {"a": 6.72, "b": 8.293, "c": 4.595, "beta": 100.71}, "sites": [["Ca", "2a", 0, 0, 0], ["Ti", "2a", 0, 0.602, 0], ["Si", "4c", 0.2143, 0.2764, 0.4229], ["O", "2b", 0, 0.2046, 0.5], ["O", "4c", 0.1246, 0.7859, 0.2725], ["O", "4c", 0.1714, 0.4449, 0.2384], ["O", "4c", 0.2207, 0.6378, 0.7932]], "relaxed_in": "r²SCAN", "starting_structure": "a calculated one from the Alexandria database"}, "ground_state": {"method": "r²SCAN", "program": "dft", "energy_above_hull_meV_per_atom": 29, "magnetic_order": "none"}, "notes_on_the_results": {"notes": ["Without the coupling, neither edge is a threefold level that lies clear of the other bands, so no split-off energy is given.", "Spins at the valence edge: the band's two branches lie within 1 meV of each other. Near Γ they have no splitting that is linear in k, or one with a coefficient under 0.05 eV Å. The fit gives about 0.010, which is too small to be resolved here.", "Spins at the conduction edge: the band's two branches lie within 1 meV of each other. Near Γ they have no splitting that is linear in k, or one with a coefficient under 0.05 eV Å. The fit gives about 0.013, which is too small to be resolved here."]}, "run_times": {"this_property": ["r²SCAN+SOC single point with band energies (11 atoms, 75 k-points, with a search for the band edges over many further k-points): 21 s on 16 vCPUs (AMD EPYC)."]}}